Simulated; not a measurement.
{"formula": "TiNi5As", "space_group": "P4/mmm", "property": "relaxed structure and formation energy", "method": {"name": "r²SCAN", "program": "dft", "known_error": "On alloys and other crystals with few anions or none in our tests, it missed measured formation enthalpies by 0.05 eV per atom and volumes by 1.5% on average. Its competing phases and elements may have used any of our builds. Put on one zero, their energies agreed within 0.13 meV per atom in nine of ten, but about one magnetic run in fifty ended in another state."}, "notes": ["A learned potential took the relaxation's first steps, and DFT finished it. No distortion of lower symmetry was looked for, except any that an order of spins or orbitals brings, so the crystal may be unstable against one.", "The hull is built from a list of measured and predicted phases of these elements, in the same method. Most of those were relaxed by a learned potential and then loosely by DFT, which in a few left the potential's cell as it was.", "In our tests the cohesive energies of 22 transition metals missed by 0.4 eV per atom on average, and a compound carries its elements' errors in proportion.", "The states at the Fermi level are averaged over about 0.1 eV.", "A label such as Ni1 counts that element's sites, in the structure's order.", "The formation energy is relative to ω-Ti (lower in r²SCAN than its usual form), ferromagnetic fcc Ni and black As (not its usual form).", "Our list of phases has no other structure of this formula, so none was compared."], "values": {"formation_energy_eV_per_atom": -0.332, "energy_above_hull_meV_per_atom": 41, "cohesive_energy_eV_per_atom": 4.74, "band_gap_eV": 0.0, "states_at_fermi_level_per_eV_per_atom": 0.43, "unenhanced_sommerfeld_coefficient_mJ_per_K2_per_mol_of_atoms": 1.02, "density_g_per_cm3": 8.08, "volume_Å3_per_atom": 12.23, "magnetic_order": "none", "dimensions_of_bonding": 3, "is_polar": false, "nearest_neighbours_Å": {"Ni–As": 2.35, "Ni–Ni": 2.53, "Ti–Ni": 2.53}, "neighbours": {"Ti": "12 Ni (8 at 2.53 and 4 at 2.56 Å) [cuboctahedron]", "Ni1": "8 Ni at 2.53 Å and 4 Ti at 2.56 Å [cuboctahedron]", "Ni2": "2 As at 2.35 Å, 2 Ti at 2.53 Å and 7 Ni (2 at 2.53, 4 at 2.56 and 1 at 3.00 Å)", "As": "8 Ni at 2.35 Å [AsNi₈ cube]"}, "shortest_distances_of_other_pairs_Å": {"Ti–Ti": 3.62}, "lowest_mixture_of_other_formulas": [{"formula": "TiNi3", "space_group": "P6_3/mmc", "share_of_atoms": 0.524, "formation_energy_eV_per_atom": -0.465, "structure_is_from": "the Materials Project"}, {"formula": "Ni12As5", "space_group": "I4/m", "share_of_atoms": 0.432, "formation_energy_eV_per_atom": -0.224, "structure_is_by_analogy": true}, {"formula": "Ti3Ni4As4", "space_group": "Pm", "share_of_atoms": 0.043, "formation_energy_eV_per_atom": -0.76, "structure_is_from": "OQMD"}], "energy_above_that_mixture_meV_per_atom": 41}, "structure": {"cell": {"a": 3.617, "c": 6.542}, "sites": [["Ti", "1a", 0, 0, 0], ["Ni", "1c", 0.5, 0.5, 0], ["Ni", "4i", 0, 0.5, 0.2708], ["As", "1d", 0.5, 0.5, 0.5]], "relaxed_in": "r²SCAN", "before_relaxation": {"source": "a calculated one from the Alexandria database", "space_group": "P4/mmm", "cell": {"a": 3.657, "c": 6.605}, "sites": [["Ti", "1a", 0, 0, 0], ["Ni", "1c", 0.5, 0.5, 0], ["Ni", "4i", 0, 0.5, 0.2709], ["As", "1d", 0.5, 0.5, 0.5]]}}, "notes_on_the_results": {"notes": ["No lower state came from starting with parallel spins."]}, "run_times": {"relaxation_and_ground_state": ["The learned potential PET-OMat, first guess at the structure, which DFT may not use (7 atoms): 8 s on 4 vCPUs (AMD EPYC).", "r²SCAN single point, 5 runs (7 atoms): from 5 s (384 k-points, light settings) to 10 s (980 k-points) on 4 vCPUs (AMD EPYC), summing to 41 s.", "r²SCAN relaxation (7 atoms, 400 k-points, 5 steps): 18 s on 4 vCPUs (AMD EPYC).", "r²SCAN single point with band energies (7 atoms, 486 k-points, bands at 233 k-points): 14 s on 4 vCPUs (AMD EPYC).", "Together these used 5.4 vCPU-minutes."]}}